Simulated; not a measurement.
{"formula": "BeBr2", "space_group": "Ibam", "property": "relaxed structure and ground state", "method": {"name": "B3LYP", "program": "dft", "in_general": "The crystal is relaxed with density functional theory in a plane-wave PAW code, using B3LYP, a hybrid functional that was fitted to molecules, with a fifth of exact exchange, with spin. DFT starts from a learned potential's guess (PET-MAD or PET-OMat) where that lies near the starting structure, and from the starting structure too where the guess goes far. A few collinear magnetic orders are tried wherever a moment survives, and the relaxation keeps the starting symmetry unless such an order lowers it. All this is at 0 K, for perfectly ordered crystals, without zero-point energy, spin–orbit coupling, a Hubbard U or long-range dispersion forces. Here r²SCAN relaxes each crystal first and searches its magnetic orders. B3LYP then relaxes it again on a coarser k-mesh, and its energy is corrected to the usual mesh by the change that r²SCAN shows between the two. In HSE06, where we tested it, that leaves an error of about 2 meV per atom in an insulator, and up to 20 in a metal. Where both functionals give a crystal no moments and a gap of over 0.15 eV, and r²SCAN shows that the coarser mesh displaces its structure, that is corrected in the same way."}, "caution": "Some of these results are doubtful; see the notes after them.", "values": {"volume_Å3_per_atom": 80.2, "density_g_per_cm3": 1.17, "formation_energy_eV_per_atom": -1.247, "band_gap_eV": 6.91, "least_direct_gap_eV": 6.91, "magnetic_order": "none"}, "structure": {"cell": {"a": 9.655, "b": 17.623, "c": 5.656}, "sites": [["Be", "4a", 0, 0, 0.25], ["Br", "8j", 0.1238, 0.0678, 0]], "relaxed_in": "B3LYP", "starting_structure": "a measured one from the Crystallography Open Database", "before_relaxation": {"space_group": "Ibam", "cell": {"a": 5.569, "b": 10.405, "c": 5.543}, "sites": [["Be", "4a", 0, 0, 0.25], ["Br", "8j", 0.2142, 0.115, 0]]}}, "measured": ["The calculation began from the structure of COD 1526850 (Zhurnal Neorganicheskoi Khimii 45, 1619, 2000)."], "notes_on_the_results": {"notes": ["Relaxed BeBr₂: space group Ibam, 6 atoms in the primitive cell, 80.20 Å³ per atom, 1.17 g/cm³", "Neighbours: Be has 4 Br at 2.20 Å [BeBr₄ tetrahedron, angles 100 to 114°]. Br has 2 Be at 2.20 Å (80° apart). The shortest Be–Be distance is 2.83 Å.", "The strongest bonds, judged by their lengths, form chains, and the shortest contact between those is Br–Br at 7.43 Å.", "Formation energy: −1.247 eV per atom, from hcp Be (space group P6_3/mmc) and solid Br₂ (space group Cmce).", "Magnetism: no moments.", "r²SCAN had relaxed the crystal to 28.71 Å³ per atom.", "Band gap (B3LYP): 6.91 eV, direct, at Γ. The valence bands are as high at the zone-boundary point k = (0.5, 0.5, 0), to within 0.01 eV. On this structure r²SCAN's gap is 6.44 eV, and direct. Here k is in the reciprocal axes of the conventional cell."], "on_the_method": {"caveats": ["Its layers, chains or molecules are all but unbound in this functional, so its volume probably depends on where the relaxation stopped."]}}, "run_times": {"this_calculation": ["r²SCAN single point, 3 runs (6 atoms): from 5 s (72 k-points, spin-polarised) to 9 s (96 k-points) on 4 vCPUs (AMD EPYC), summing to 19 s.", "r²SCAN relaxation, 2 runs (6 atoms): 5 s (72 k-points, 6 steps) and 6 s (245 k-points, 2 steps) on 4 vCPUs (AMD EPYC).", "B3LYP relaxation, 2 runs (6 atoms): 6 s (9 k-points, 2 steps) and 36 s (16 k-points, 21 steps) on 16 vCPUs (AMD EPYC).", "r²SCAN single point with band energies, 2 runs (6 atoms, 24 k-points): 7 s (bands at 16 k-points) and 12 s (bands at 46 k-points) on 4 vCPUs (AMD EPYC).", "B3LYP single point with band energies (6 atoms, 16 k-points, bands at 3 k-points): 13 s on 16 vCPUs (AMD EPYC).", "Together these used 18 vCPU-minutes."]}}